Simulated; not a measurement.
{"formula": "FeCo5Ir6", "space_group": "P2/m", "property": "Mössbauer parameters", "of": {"nucleus": "193Ir"}, "method": {"name": "r²SCAN", "program": "dft", "known_error": "These runs use the DFT code's usual PAW data, as the ground state did."}, "notes": ["The hyperfine field rests on the calculated magnetic order, leaves out its orbital and dipolar parts, which can be as large, and isn't given as a value. It has hardly been tested at this nucleus, and may be several times off.", "Spin–orbit coupling is left out, which can move the gradients at and beside Ir. In our tests it moved some heavy elements' by next to nothing, and Bi's in Bi₂Se₃ by over half.", "The gradients are those of the magnetic state, whose order, uneven filling of the orbitals or slight distortion can give a site a gradient or an asymmetry that the structure's symmetry forbids.", "The remaining notes are on the crystal's structure and ground state.", "r²SCAN puts the magnetic metals Cr, Fe and Co too low in energy beside many of their compounds, so one that has been made can seem unstable, most of all where that element is among its competing phases.", "r²SCAN can give a metal moments that are too large, or that the real one lacks, and can choose the wrong order."], "values": {"sites": {"Ir1": {"isomer_shift_mm_per_s": 0.56, "quadrupole_splitting_mm_per_s": 1.91, "Vzz_1e21_V_per_m2": 12.4, "asymmetry": 0.12, "Vzz_axis": "at 42° to its shortest bond (to Co)", "contact_hyperfine_field_T": null}, "Ir2": {"isomer_shift_mm_per_s": 0.54, "quadrupole_splitting_mm_per_s": 1.78, "Vzz_1e21_V_per_m2": 11.6, "asymmetry": 0.05, "Vzz_axis": "at 44° to its shortest bond (to Co)", "contact_hyperfine_field_T": null}}, "mean_isomer_shift_mm_per_s": 0.55}, "structure": {"cell": {"a": 4.425, "b": 5.394, "c": 6.437, "beta": 94.55}, "sites": [["Fe", "1a", 0, 0, 0], ["Co", "1b", 0, 0.5, 0], ["Co", "2m", 0.3399, 0, 0.6621], ["Co", "2n", 0.3338, 0.5, 0.6696], ["Ir", "2j", 0.5, 0.2503, 0], ["Ir", "4o", 0.166, 0.2507, 0.3339]], "relaxed_in": "r²SCAN", "starting_structure": "a calculated one from the Alexandria database"}, "ground_state": {"method": "r²SCAN", "program": "dft", "energy_above_hull_meV_per_atom": 74, "magnetic_order": "antiferromagnetic"}, "notes_on_the_results": {"notes": ["The parameters are for atoms at rest. Velocities are for the γ ray of 73 keV. The splitting has the sign of eQVzz, for the ground level's tabulated quadrupole moment Q of +751 mb (Stone, IAEA, INDC(NDS)-0833, 2021). A site's number counts its element's sites in the structure's order.", "At Ir1 the calculation gives a contact hyperfine field of zero.", "At Ir2 the calculation gives a contact hyperfine field of size 7.3 T.", "By Löwdin's projections in the DFT code, Ir1's d orbitals hold 8.04 electrons, and dxy + dx²−y² − (dxz + dyz)/2 − dz² is −0.07, with z along the axis of Vzz; Ir2's d orbitals hold 8.04 electrons, and dxy + dx²−y² − (dxz + dyz)/2 − dz² is −0.08, with z along the axis of Vzz. These counts move charge from anions to cations, so they compare only between sites with like neighbours, and to about 0.03 electron. A positive imbalance makes Vzz more positive, but uneven p orbitals, which aren't counted, often outweigh it.", "The isomer shift is against Ir metal, from the density at the nucleus by a straight line that is fitted to the measured shifts of 7 sites. So few sites make the known error itself unsure, and five of them are complex ions, which we calculated in salts of our own choice."]}, "run_times": {"this_property": ["r²SCAN single point with electric field gradients (24 atoms, 576 k-points, spin-polarised): 11 min on 16 vCPUs (Intel Xeon).", "r²SCAN single point with electric field gradients on a coarser k-mesh as a check (24 atoms, 300 k-points, spin-polarised): 6.1 min on 16 vCPUs (Intel Xeon).", "r²SCAN single point (24 atoms, 288 k-points, spin-polarised): 2.1 min on 16 vCPUs (AMD EPYC).", "Together these used 5.0 vCPU-hours."]}}